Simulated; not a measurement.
{"formula": "LiHSO4", "space_group": "P2_1/c", "property": "spin–orbit splittings at the band edges", "method": {"name": "r²SCAN with spin–orbit coupling", "program": "dft", "known_error": "In our tests on 11 semiconductors with no atom heavier than tellurium, r²SCAN's split-off energies were typically 5% under the measured ones (in Carrier and Wei, arXiv:cond-mat/0403409), while its gaps are usually too narrow, and its spin splittings have had only one test against measurement (Sakano et al., arXiv:1205.3005)."}, "notes": ["The bands, and so the gap, were made self-consistent with spin–orbit coupling, with no atom moved.", "The crystal has an inversion, which with time reversal keeps every level twofold, so no band's spins are split.", "Coordinates of k are in the reciprocal axes of the conventional cell.", "The remaining notes are on the crystal's structure and ground state.", "The gap in r²SCAN+rVV10 is typically 20 to 30% too narrow, by our tests."], "values": {"r²SCAN_gap_without_the_coupling_eV": 7.01, "r²SCAN_gap_with_the_coupling_eV": 7.01, "valence_top_at": "near k = (0.48, 0, −0.25)", "conduction_bottom_at": "Γ", "valence_spin_splitting_meV": 0, "valence_spin_splitting_coefficient_α_eV_Å": 0, "conduction_spin_splitting_meV": 0, "conduction_spin_splitting_coefficient_α_eV_Å": 0}, "structure": {"cell": {"a": 4.928, "b": 7.199, "c": 8.563, "beta": 92.77}, "sites": [["Li", "4e", 0.0128, 0.1978, 0.0047], ["H", "4e", 0.3427, 0.6166, 0.2684], ["S", "4e", 0.2901, 0.5164, 0.7887], ["O", "4e", 0.1793, 0.5083, 0.6265], ["O", "4e", 0.1936, 0.1336, 0.3825], ["O", "4e", 0.2506, 0.7001, 0.8582], ["O", "4e", 0.3955, 0.0024, 0.7165]], "relaxed_in": "r²SCAN+rVV10", "starting_structure": "a calculated one from the Materials Project"}, "ground_state": {"method": "r²SCAN+rVV10", "program": "dft", "energy_above_hull_meV_per_atom": 0, "magnetic_order": "none"}, "notes_on_the_results": {"notes": ["Without the coupling, neither edge is a threefold level that lies clear of the other bands, so no split-off energy is given."]}, "run_times": {"this_property": ["r²SCAN single point (28 atoms, 36 k-points): 6 s on 4 vCPUs (AMD EPYC).", "r²SCAN single point (28 atoms, 144 k-points): 6 s on 16 vCPUs (AMD EPYC).", "r²SCAN single point with band energies, 2 runs (28 atoms, 36 k-points): 4 s (bands at 28 k-points) and 10 s (bands at 91 k-points) on 16 vCPUs (AMD EPYC).", "r²SCAN+SOC single point with band energies (28 atoms, 36 k-points, with a search for the band edges): 5.4 min on 16 vCPUs (AMD EPYC).", "Together these used 92 vCPU-minutes."]}}